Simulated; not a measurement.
{"formula": "MgSc2TaN4", "space_group": "P2/m", "property": "electric field gradients and quadrupole couplings", "method": {"name": "r²SCAN", "program": "dft", "known_error": "In our tests on 74 crystals, 83 quadrupole couplings of various elements lay typically 10% from the measured ones, and within 25% four times in five, though small ones can be far off."}, "notes": ["The gradients are for atoms at rest. Vzz is the tensor's principal value of largest size. A coupling is the size of eQVzz/h, for the isotope's tabulated quadrupole moment Q (Stone, IAEA, INDC(NDS)-0833, 2021). A site's number counts its element's sites in the structure's order.", "Spin–orbit coupling is left out, which can move the gradients at and beside Ta. In our tests it moved some heavy elements' by next to nothing, and Bi's in Bi₂Se₃ by over half."], "caution": "Some of these results are doubtful; see the notes after them.", "structure": {"cell": {"a": 5.398, "b": 3.126, "c": 5.407, "beta": 109.04}, "sites": [["Mg", "1a", 0, 0, 0], ["Sc", "1e", 0.5, 0.5, 0], ["Sc", "1g", 0.5, 0, 0.5], ["Ta", "1f", 0, 0.5, 0.5], ["N", "2m", 0.2417, 0, 0.742], ["N", "2n", 0.242, 0.5, 0.2608]], "relaxed_in": "r²SCAN", "starting_structure": "a calculated one from the Alexandria database"}, "values": {"sites": {"Mg": {"Vzz_1e21_V_per_m2": 0.13, "asymmetry": 0.4, "isotope": "25Mg", "quadrupole_coupling_size_MHz": 0.622, "highest_NQR_line_MHz": 0.181}, "Sc1": {"Vzz_1e21_V_per_m2": 0.09, "asymmetry": 0.31, "Vzz_axis": "towards a neighbouring N", "isotope": "45Sc", "quadrupole_coupling_size_MHz": 0.475, "highest_NQR_line_MHz": 0.101}, "Sc2": {"Vzz_1e21_V_per_m2": 0.39, "asymmetry": 0.46, "Vzz_axis": "at 20° to its shortest bond (to N)", "isotope": "45Sc", "quadrupole_coupling_size_MHz": 2.08, "highest_NQR_line_MHz": 0.436}, "Ta": {"Vzz_1e21_V_per_m2": -15.3, "asymmetry": 0.21, "isotope": "181Ta", "quadrupole_coupling_size_MHz": 1173, "highest_NQR_line_MHz": 250}, "N1": {"Vzz_1e21_V_per_m2": -0.76, "asymmetry": 0.44, "isotope": "14N", "quadrupole_coupling_size_MHz": 0.374, "highest_NQR_line_MHz": 0.322}, "N2": {"Vzz_1e21_V_per_m2": -0.22, "asymmetry": 0.2, "isotope": "14N", "quadrupole_coupling_size_MHz": 0.108, "highest_NQR_line_MHz": 0.086}}}, "ground_state": {"method": "r²SCAN", "program": "dft", "energy_above_hull_meV_per_atom": 27, "magnetic_order": "none"}, "notes_on_the_results": {"notes": ["At Mg, Ta, N1 and N2, a coarser mesh of k-points may change the gradient by up to a quarter, or by 0.04 × 10²¹ V/m² where it is small."]}, "run_times": {"this_property": ["r²SCAN single point with electric field gradients, 2 runs (8 atoms): 11 s (2,000 k-points) and 27 s (4,290 k-points) on 16 vCPUs (AMD EPYC)."]}}